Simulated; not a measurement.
{"formula": "BaMnO2Se", "space_group": "Cmcm", "property": "effective masses", "method": {"name": "r²SCAN without spin–orbit coupling or phonons, as the bare bands' conductivity masses, averaged over each edge's carriers at 300 K", "program": "The DFT code and BoltzTraP2 26.3.1", "known_error": "We have no test on magnets or on bands as narrow as its electrons', whose masses depend strongly on the functional, and whose real carriers often hop as small polarons."}, "notes": ["A carrier's mass is the harmonic mean over directions.", "The distance to the next band is the least at one k-point, among the states within 0.1 eV of the edge.", "The masses are averaged over magnetic domains.", "The moments are held in their order, which a real crystal may have lost at 300 K. Another order, even of nearly the same energy, can halve or double a heavy mass.", "The remaining notes are on the crystal's structure and ground state.", "r²SCAN can choose the wrong magnetic order, or give one to a crystal that really has none."], "caution": "Some of these results are doubtful; see the notes after them.", "structure": {"cell": {"a": 6.229, "b": 12.213, "c": 5.433}, "sites": [["Ba", "4c", 0, 0.1302, 0.25], ["Mn", "4c", 0, 0.5194, 0.25], ["O", "8e", 0.2977, 0, 0], ["Se", "4c", 0, 0.7141, 0.25]], "relaxed_in": "r²SCAN", "starting_structure": "a calculated one from the Alexandria database"}, "values": {"electron_mass_mₑ": 6.2, "electron_masses_by_direction_mₑ": {"along c": 4.5, "along b": 6.9, "along a": 8.5}, "electron_density_of_states_mass_mₑ": 4.4, "effective_density_of_conduction_states_at_300_K_per_cm3": 2.3e+20, "distance_to_the_next_conduction_band_of_its_spin_eV": 0.15, "hole_mass_mₑ": 1.7, "hole_masses_by_direction_mₑ": {"along a": 0.84, "along c": 2.6, "along b": 6.0}, "hole_density_of_states_mass_mₑ": 3.1, "effective_density_of_valence_states_at_300_K_per_cm3": 1.4e+20, "distance_to_the_next_valence_band_of_its_spin_eV": 0.0}, "ground_state": {"method": "r²SCAN", "program": "dft", "energy_above_hull_meV_per_atom": 99, "magnetic_order": "antiferromagnetic"}, "notes_on_the_results": {"notes": ["The gap of these bands, 0.71 eV, is well under HSE06's, 1.30, but HSE06 can overstate the gaps of such compounds, so either may be the nearer.", "The magnetic cell is twice as large as the crystal's primitive cell. That folds the bands, so the next band can be the same one, brought from another wavevector.", "The remaining notes are on the crystal's structure and ground state.", "The crystal's relaxation moved far from the starting structure.", "Without a U, the gap in r²SCAN of a compound with moments on an open d shell can be several times too narrow."]}, "run_times": {"this_property": ["r²SCAN single point with band energies, 7 runs (20 atoms, 96 k-points, spin-polarised): from 16 s (bands at 1 k-point) to 78 s (bands at 320 k-points) on 16 vCPUs (AMD EPYC), summing to 5.8 min.", "BoltzTraP2, band interpolation and Boltzmann transport (20 atoms, 12 bands, 532 irreducible k-points): 22 s on 4 vCPUs (AMD EPYC).", "Together these used 95 vCPU-minutes."]}}